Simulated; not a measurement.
{"material": "amorphous SiO₂/largely crystalline HfO₂ with an oxide layer of 75% Pr and 25% Zr", "family": "dipole layers between amorphous silica and largely crystalline hafnia", "design": {"dopant": "Zr", "codopant": "Pr", "share": 75}, "added_cations_1e14_per_cm2": {"Pr": 5.44, "Zr": 1.81}, "method": "Learned potentials made this structure. NEP89 quenched the two films, and PET-MAD relaxed them, and then, with every mass set to 25 u, melted the middle of the stack at 5000 K, held it at 3200 K for 4.5 ps, cooled it to 1400 K in 9 ps and then to 100 K, and relaxed it. r²SCAN in our DFT code at 500 eV (PAW, Γ point, dipole correction) then relaxed it for up to 12 steps, towards 0.12 eV/Å. Atoms tagged 0 stayed where the potentials put them, and those tagged 2 moved as one body. The undoped stacks' and crystalline oxides' values were calculated beforehand in our DFT code, with the same PAW files. A threshold shift is the vacuum step of a blank, which is the same stack with a layer of HfO₂, less this stack's. The learned potential is poor for open 4f shells, so it melted La in place of Pr, and only the DFT relaxation tells the two apart. There Pr is trivalent, with its 4f electrons held in the core, so their levels are left out of the gap.", "check_against_measurements": "This method missed its check: for six elements, differences between mean shifts were 0.32 V off, where 0.25 was allowed and predicting no change gives 0.44. That supports a large change's direction, and not its size. The other quantities are unchecked. No measured shift was compared for Pr. No measured shift was compared for Zr.", "limits": "There is no silicon channel, gate metal or fixed charge, and the layer was put at the interface by hand. The potentials have no explicit long-range electrostatics. PET-MAD's energies favour large dipoles more than r²SCAN's do, so it probably exaggerates differences between layers. The slab's free faces can set its gap. The melt's height is fixed by an assumed volume for each oxide, which the added thickness mostly repeats.", "note": "This is one small glass. Its step scatters from glass to glass by 0.6 to 1.2 V, depending on the layer, so only the mean of many is a prediction. A state's shares are as our DFT code divides it among the atoms, and another division would give other shares.", "caution": "Some of these results are doubtful; see the notes after them.", "zero_of_the_shifts": "The blank only adds HfO₂ to HfO₂, which should shift nothing, yet its vacuum step lies 0.26 ± 0.05 V from that of the stack with no layer, for an unknown cause. So the zero of these shifts is unsure by about that much, and those from the blank were mostly more negative than the measured ones.", "threshold_shift_of_all_cells_V": {"mean": -0.411, "standard_error": 0.062, "cells": 128, "mean_from_the_stack_with_no_layer": -0.146}, "r2SCAN": {"vacuum_step_hafnia_less_silica_eV": -0.095, "slab_gap_eV": 4.143, "highest_filled_state_shares": {"O": 0.95, "Si": 0.0, "Hf": 0.04, "Zr": 0.0, "Pr": 0.01}, "lowest_empty_state_shares": {"O": 0.68, "Si": 0.21, "Hf": 0.0, "Zr": 0.0, "Pr": 0.11}, "threshold_shift_V": -1.763, "largest_force_left_eV_per_angstrom": 0.111, "dopants": {"Pr": {"effective_coordination_number": 5.06, "oxygen_bond_angstrom": 2.389, "share_of_its_oxygens_on_Si": 0.46, "share_of_its_oxygens_on_Hf": 0.46}, "Zr": {"effective_coordination_number": 4.85, "oxygen_bond_angstrom": 2.036, "share_of_its_oxygens_on_Si": 0.4, "share_of_its_oxygens_on_Hf": 0.3}}, "Si_O_Si_bridges": 42, "oxygens_on_one_Si": 12, "O_O_bonds": 0}, "structure_from_the_learned_potentials": {"cell_angstrom": [10.5, 10.5, 30.0], "elements": "O O Si O Si O O O O O Si Si O O O O O O O Si O O Si O O O O O Si O O O O Si O Si O Si O O Si O O O Si O O O Si O Si Si Si Si Si O O O O O O O O O Si Si Si Si O Si O Si Hf O O O Hf Hf O O O O O O Hf Hf O O O O O O O O O O O O O O O Hf Hf O O Hf Hf O O Hf Hf O O O Hf O O Hf Hf Hf O Hf O O O O O Hf O O Hf Hf O Hf O O O O Hf Hf O O Hf Hf O Zr O O O Pr O Zr O Pr Pr O O O O Pr O O Pr Pr O", "tags": "000100110111100000111011001101010000010101100100101111111100111110000000112212212121222121111221222222112111122221221122112121122211211112121112111111111111111111111", "positions_angstrom": [[3.497, 2.172, 6.529], [4.709, 10.22, 8.856], [0.591, 2.062, 8.891], [7.462, 2.594, 9.537], [2.102, 1.363, 6.54], [1.678, 7.81, 5.432], [0.772, 1.811, 10.457], [2.601, 8.821, 15.263], [9.574, 1.588, 8.548], [8.548, 0.552, 10.835], [6.868, 4.013, 10.016], [8.603, 5.83, 11.865], [7.902, 10.111, 15.333], [1.025, 2.388, 5.874], [9.637, 4.157, 6.622], [4.038, 8.484, 6.084], [7.383, 0.137, 8.498], [5.687, 0.768, 6.689], [5.22, 7.964, 10.735], [6.788, 8.041, 11.147], [9.664, 6.594, 10.857], [10.448, 8.305, 9.164], [4.73, 0.98, 9.904], [8.048, 4.632, 10.926], [1.365, 6.654, 7.812], [8.922, 6.267, 8.243], [7.788, 8.07, 9.835], [2.409, 7.996, 10.092], [2.509, 8.99, 6.19], [7.452, 1.226, 13.19], [2.26, 10.498, 5.664], [5.553, 4.003, 10.968], [4.19, 7.248, 8.46], [8.236, 1.189, 9.366], [9.948, 6.637, 5.897], [6.011, 10.142, 7.831], [7.526, 5.428, 6.203], [3.918, 7.27, 10.035], [5.747, 3.474, 6.604], [3.579, 0.641, 11.016], [4.978, 2.168, 7.144], [9.331, 1.78, 15.129], [9.196, 5.502, 13.276], [4.911, 2.234, 8.787], [9.001, 5.64, 6.751], [7.359, 6.883, 12.105], [5.216, 6.1, 6.564], [1.629, 1.094, 8.088], [3.559, 3.088, 13.898], [0.963, 3.523, 8.251], [4.158, 9.293, 15.091], [9.177, 7.275, 9.473], [3.6, 0.477, 12.696], [4.44, 4.912, 11.766], [7.203, 0.435, 11.829], [5.021, 5.907, 12.87], [4.366, 10.474, 16.208], [3.379, 3.972, 12.53], [6.573, 4.87, 8.657], [2.074, 9.091, 7.742], [6.732, 5.354, 15.226], [3.694, 5.799, 10.618], [2.162, 2.691, 14.58], [2.022, 0.276, 12.979], [8.563, 0.63, 14.289], [6.244, 4.941, 7.05], [4.938, 7.596, 7.092], [1.471, 7.997, 8.738], [6.199, 8.6, 7.364], [1.042, 6.544, 6.213], [1.518, 5.007, 5.929], [0.704, 3.779, 6.649], [9.861, 9.449, 20.409], [4.813, 2.55, 20.476], [6.384, 6.495, 22.753], [9.884, 3.972, 22.563], [6.438, 3.674, 20.525], [8.134, 5.38, 23.045], [8.13, 9.259, 24.499], [8.098, 10.444, 20.927], [6.384, 3.971, 22.561], [8.107, 6.891, 17.194], [2.884, 6.495, 22.755], [6.062, 7.472, 19.484], [4.634, 5.381, 23.045], [1.132, 0.132, 23.031], [8.137, 6.82, 24.565], [4.624, 9.966, 20.886], [9.883, 1.252, 22.745], [0.484, 5.177, 16.022], [0.877, 8.064, 20.422], [10.217, 2.782, 18.597], [6.403, 4.872, 18.8], [4.631, 9.26, 24.503], [4.634, 6.819, 24.568], [1.226, 2.645, 20.558], [6.381, 9.223, 22.55], [4.632, 4.006, 24.514], [9.884, 6.498, 22.743], [4.632, 1.564, 24.56], [9.884, 9.226, 22.548], [6.385, 7.97, 24.136], [4.603, 6.141, 19.049], [10.289, 8.243, 15.081], [2.884, 9.221, 22.549], [8.004, 6.399, 19.06], [9.924, 3.849, 20.308], [8.082, 2.681, 20.068], [6.18, 10.467, 18.731], [1.133, 5.38, 23.044], [9.884, 7.968, 24.13], [1.134, 4.006, 24.516], [1.133, 1.564, 24.562], [1.134, 5.129, 20.964], [2.884, 7.969, 24.136], [2.883, 1.247, 22.744], [2.766, 4.981, 18.912], [4.478, 0.82, 18.028], [9.884, 2.714, 24.143], [6.383, 2.713, 24.142], [3.04, 2.376, 18.629], [1.174, 1.332, 18.927], [8.132, 4.006, 24.518], [8.076, 5.153, 20.901], [2.882, 3.971, 22.56], [3.243, 7.461, 19.657], [8.428, 8.12, 19.955], [4.632, 0.131, 23.029], [1.129, 6.819, 24.566], [6.383, 1.247, 22.747], [6.111, 4.162, 16.784], [3.033, 3.56, 20.412], [8.133, 1.564, 24.564], [2.748, 9.225, 20.434], [2.786, 10.315, 18.772], [5.593, 2.342, 17.391], [1.156, 0.035, 20.887], [1.132, 9.259, 24.502], [1.277, 6.439, 19.361], [8.133, 0.134, 23.03], [5.232, 8.06, 15.22], [1.351, 7.354, 17.62], [6.489, 9.295, 20.328], [2.883, 2.713, 24.139], [6.014, 0.994, 10.904], [4.766, 6.09, 14.846], [4.347, 9.765, 13.489], [6.995, 9.359, 12.061], [7.974, 3.548, 16.956], [8.238, 1.493, 17.97], [4.654, 5.641, 17.069], [1.269, 7.107, 15.721], [4.646, 5.127, 20.842], [8.006, 7.789, 15.179], [9.207, 4.154, 15.155], [2.814, 5.98, 15.005], [1.325, 1.537, 16.912], [9.738, 10.482, 13.324], [10.054, 0.017, 18.734], [1.006, 0.229, 15.182], [9.909, 5.548, 19.081], [4.315, 1.768, 13.33], [0.465, 10.349, 11.408], [2.299, 3.816, 16.638], [4.48, 3.812, 15.069]]}, "structure_after_r2SCAN": {"cell_angstrom": [10.5, 10.5, 30.0], "elements": "O O Si O Si O O O O O Si Si O O O O O O O Si O O Si O O O O O Si O O O O Si O Si O Si O O Si O O O Si O O O Si O Si Si Si Si Si O O O O O O O O O Si Si Si Si O Si O Si Hf O O O Hf Hf O O O O O O Hf Hf O O O O O O O O O O O O O O O Hf Hf O O Hf Hf O O Hf Hf O O O Hf O O Hf Hf Hf O Hf O O O O O Hf O O Hf Hf O Hf O O O O Hf Hf O O Hf Hf O Zr O O O Pr O Zr O Pr Pr O O O O Pr O O Pr Pr O", "tags": "000100110111100000111011001101010000010101100100101111111100111110000000112212212121222121111221222222112111122221221122112121122211211112121112111111111111111111111", "positions_angstrom": [[3.497, 2.172, 6.529], [4.709, 10.22, 8.856], [0.591, 2.062, 8.891], [7.49, 2.604, 9.501], [2.102, 1.363, 6.54], [1.678, 7.81, 5.432], [0.767, 1.821, 10.451], [2.708, 8.54, 15.092], [9.574, 1.588, 8.548], [8.533, 0.555, 10.829], [6.842, 3.983, 10.001], [8.582, 5.822, 11.87], [7.852, 9.689, 15.126], [1.025, 2.388, 5.874], [9.637, 4.157, 6.622], [4.038, 8.484, 6.084], [7.383, 0.137, 8.498], [5.687, 0.768, 6.689], [5.205, 7.873, 10.735], [6.762, 8.022, 11.141], [9.648, 6.542, 10.836], [10.448, 8.305, 9.164], [4.72, 0.982, 9.907], [7.96, 4.62, 10.985], [1.365, 6.654, 7.812], [8.922, 6.267, 8.243], [7.776, 8.041, 9.831], [2.4, 7.962, 10.089], [2.509, 8.99, 6.19], [7.504, 1.137, 13.213], [2.26, 10.498, 5.664], [5.478, 3.856, 10.838], [4.19, 7.248, 8.46], [8.236, 1.189, 9.366], [9.948, 6.637, 5.897], [6.011, 10.142, 7.831], [7.526, 5.428, 6.203], [3.899, 7.206, 10.033], [5.747, 3.474, 6.604], [3.56, 0.561, 10.969], [4.978, 2.168, 7.144], [9.342, 1.326, 15.192], [9.192, 5.542, 13.29], [4.911, 2.234, 8.787], [9.001, 5.64, 6.751], [7.39, 6.925, 12.14], [5.216, 6.1, 6.564], [1.629, 1.094, 8.088], [3.346, 2.942, 13.77], [0.963, 3.523, 8.251], [4.268, 8.992, 14.914], [9.17, 7.265, 9.476], [3.561, 0.268, 12.633], [4.392, 4.761, 11.664], [7.178, 0.434, 11.814], [5.117, 5.675, 12.732], [4.59, 10.109, 16.053], [3.317, 3.8, 12.368], [6.573, 4.87, 8.657], [2.074, 9.091, 7.742], [6.804, 4.836, 14.894], [3.654, 5.719, 10.554], [1.878, 2.613, 14.314], [1.997, -0.066, 12.873], [8.553, 0.29, 14.224], [6.244, 4.941, 7.05], [4.938, 7.596, 7.092], [1.471, 7.997, 8.738], [6.199, 8.6, 7.364], [1.042, 6.544, 6.213], [1.518, 5.007, 5.929], [0.704, 3.779, 6.649], [10.071, 9.049, 20.139], [5.065, 2.101, 20.103], [6.624, 6.051, 22.487], [10.124, 3.528, 22.297], [6.681, 3.234, 20.267], [8.374, 4.935, 22.779], [8.37, 8.814, 24.233], [8.335, 10.026, 20.684], [6.624, 3.526, 22.295], [8.159, 6.378, 16.937], [3.124, 6.05, 22.488], [6.292, 7.062, 19.292], [4.873, 4.936, 22.779], [1.372, -0.312, 22.765], [8.377, 6.376, 24.299], [4.869, 9.574, 20.618], [10.123, 0.807, 22.479], [0.437, 4.842, 15.737], [1.097, 7.682, 20.123], [10.602, 2.483, 18.25], [6.59, 4.468, 18.595], [4.871, 8.815, 24.236], [4.874, 6.375, 24.302], [1.453, 2.212, 20.31], [6.621, 8.779, 22.283], [4.872, 3.562, 24.248], [10.124, 6.053, 22.477], [4.872, 1.12, 24.293], [10.124, 8.782, 22.281], [6.624, 7.525, 23.869], [4.831, 5.756, 18.839], [10.357, 7.978, 14.993], [3.124, 8.776, 22.282], [8.221, 5.977, 18.819], [10.185, 3.449, 20.02], [8.357, 2.29, 19.744], [6.481, 10.123, 18.48], [1.372, 4.936, 22.778], [10.124, 7.523, 23.864], [1.374, 3.562, 24.25], [1.373, 1.119, 24.296], [1.399, 4.694, 20.688], [3.124, 7.525, 23.87], [3.123, 0.802, 22.477], [3.008, 4.565, 18.626], [4.751, 0.498, 17.83], [10.124, 2.269, 23.877], [6.623, 2.268, 23.875], [3.233, 1.988, 18.356], [1.415, 0.862, 18.704], [8.372, 3.561, 24.251], [8.312, 4.724, 20.635], [3.122, 3.526, 22.294], [3.462, 7.038, 19.467], [8.67, 7.747, 19.589], [4.872, -0.314, 22.763], [1.369, 6.374, 24.299], [6.623, 0.803, 22.481], [6.32, 3.843, 16.588], [3.26, 3.148, 20.138], [8.373, 1.12, 24.297], [2.992, 8.822, 20.18], [3.056, 9.93, 18.545], [5.907, 1.964, 17.102], [1.383, -0.379, 20.607], [1.372, 8.814, 24.235], [1.525, 6.043, 19.121], [8.373, -0.311, 22.764], [5.33, 7.737, 14.951], [1.638, 6.86, 17.342], [6.732, 8.91, 20.055], [3.123, 2.268, 23.873], [6.005, 1.047, 10.91], [4.785, 5.752, 14.722], [4.398, 9.569, 13.331], [6.93, 9.371, 11.985], [8.206, 3.325, 16.766], [8.441, 1.158, 17.644], [4.954, 5.436, 16.847], [1.306, 6.674, 15.467], [4.867, 4.666, 20.598], [8.052, 7.369, 14.954], [9.245, 3.743, 14.821], [2.848, 5.803, 14.565], [1.552, 0.988, 16.675], [9.698, 10.212, 13.191], [10.216, -0.33, 18.475], [0.973, -0.372, 15.025], [10.148, 5.172, 18.843], [4.13, 1.583, 13.329], [0.431, 10.289, 11.288], [2.077, 3.27, 16.55], [4.248, 3.573, 14.999]]}, "notes_on_the_results": {"known_limit": "Where our DFT code holds a lanthanide's 4f shell in the core, it uses pslibrary's PAW files with an added f projector. That projector was set by agreement with VASP, so a repeat in VASP isn't wholly independent. "}, "run_times": ["melt and quench of 2 cells with the learned potential PET-MAD, 64 runs (165 atoms): 2,134 to 5,197 s each on 4 vCPUs (AMD EPYC, Intel Xeon).", "r²SCAN relaxation in our DFT code, 128 runs (165 atoms): 143 to 984 s each on 16 vCPUs (AMD EPYC, Intel Xeon).", "HSE06 single point in our DFT code, 4 runs (165 atoms): 661 to 1,002 s each on 16 vCPUs (AMD EPYC, Intel Xeon)."]}